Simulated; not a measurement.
{"formula": "K3PuCl6", "space_group": "R-3", "property": "refractive index and optical absorption", "method": {"name": "r²SCAN+rVV10 by independent particles, moved to HSE06's gap, without excitons, local fields, phonons or spin–orbit coupling", "program": "dft", "known_error": "We have no test on magnets, and in our tests on 54 other crystals with direct gaps over 1.2 eV, it missed the refractive index measured below the gap by 3% on average."}, "notes": ["Spin–orbit coupling, which is left out, splits a partly filled f shell, and may change the gap and this spectrum markedly.", "The onsets share the error of HSE06's gap. We have no test on such magnets, and in our tests on four magnetic dioxides of actinides HSE06 missed the measured gap by 0.3 eV on average.", "Coordinates of k are in the reciprocal axes of the conventional cell.", "The remaining notes are on the crystal's structure and ground state.", "A partly filled 5f shell has several states in r²SCAN, and a calculation can end in one that is up to 0.1 eV per atom above the lowest, with another gap and another ranking of the magnetic orders.", "r²SCAN puts the filled 5f levels of plutonium too high and the empty ones too low, so the real gap may be much wider than r²SCAN's, as it was by 1.5 to 2 eV in our tests of three dioxides.", "With spin–orbit coupling a gap in r²SCAN+rVV10 is usually too narrow, so it needn't be nearer the real one than the gap without.", "r²SCAN+rVV10 can choose the wrong magnetic order, or give one to a crystal that really has none."], "caution": "Some of these results are doubtful; see the notes after them.", "structure": {"cell": {"a": 12.527, "c": 14.996}, "sites": [["K", "18f", 0.0483, 0.2708, 0.2048], ["Pu", "3a", 0, 0, 0], ["Pu", "3b", 0, 0, 0.5], ["Cl", "18f", 0.0178, 0.1921, 0.4021], ["Cl", "18f", 0.0317, 0.1864, 0.8899]], "relaxed_in": "r²SCAN+rVV10", "starting_structure": "a calculated one from the Alexandria database"}, "values": {"refractive_index_at_long_wavelengths": 1.53, "electronic_permittivity": 2.35, "refractive_index_at_589_nm": 1.55, "refractive_index_at_589_nm_by_polarisation": {"across c": 1.55, "along c": 1.54}, "birefringence_at_long_wavelengths": 0.006, "birefringence_at_589_nm": 0.006, "abbe_number": 56, "onset_of_direct_absorption_at_1_per_μm_eV": 6.12, "onset_above_band_gap_eV": 2.46, "onset_of_direct_absorption_at_10_per_μm_eV": 6.35, "direct_absorption_at_589_nm_per_μm": 0, "efficiency_of_an_ideal_solar_cell_0.5_μm_thick_by_direct_absorption_percent": 0.0}, "ground_state": {"method": "r²SCAN+rVV10", "program": "dft", "energy_above_hull_meV_per_atom": 54, "magnetic_order": "ferromagnetic", "kind_of_order_is_decided_in_this_method": false}, "notes_on_the_results": {"notes": ["Every transition is moved up by 2.61 eV, which makes the least direct gap 3.67 eV, as in HSE06. That is also its band gap, to within 0.02 eV.", "The transition across r²SCAN+rVV10's least direct gap, at the zone-boundary point k = (0.5, 0.5, 0), is forbidden or nearly so: its Kane energy 2|p|²/m is under 0.01 eV. No transition at that point up to 3.0 eV higher has a mean Kane energy of 1 eV.", "Direct absorption that is under 1 per μm, but can still matter in a thick piece, begins at the least direct gap of 3.67 eV.", "The polarisations' onsets lie close together: their spread, from where one reaches 1 per μm to where all do, is 0.07 eV.", "Up to 11 eV, the mean ε₂, smoothed by 0.1 eV, has 5 peaks, of which the lowest in energy and the most prominent are 0.96 at 6.6 eV, 0.80 at 8.3 eV, 2.9 at 9.4 eV and 2.9 at 10.3 eV.", "The shift exceeds the gap that it corrects, so the strength of the absorption near the edge is uncertain. Where that absorption is strong, the index is uncertain too, even at long wavelengths. In a magnet one shift for all transitions is crude, and those within an ion's own shell, which colour many such crystals, are missing. Its magnetic order, with its orbitals, has less symmetry than the given structure, and so adds to any difference between polarisations. Domains, or warmth, would average that part out. With Pu, spin–orbit coupling could lower the edge by anything from almost nothing to about 1.2 eV, and no value from this spectrum is corrected for that. If p, d or f levels of Pu form a band edge, spin–orbit coupling mixes them, which can brighten a weak or forbidden transition, though not one that parity forbids. r²SCAN+rVV10 misplaces the f levels of Pu, so the transitions from or to them are unreliable.", "The remaining notes are on the crystal's structure and ground state.", "The ground state's moments on plutonium are the spins alone, without the orbital moments that spin–orbit coupling brings. The real moments on plutonium, and their order, may be quite different, or they may vanish.", "The magnetic order is undecided, since the lowest states are too close to rank with confidence.", "A distortion to a lower symmetry strains the crystal by up to 0.2% and shifts atoms by up to 0.01 Å, which is averaged out in the structure that is given."]}, "run_times": {"this_property": ["HSE06 single point with band energies, 2 runs (20 atoms, 16 k-points, bands at 5 k-points, spin-polarised): 15 to 19 min each on 32 vCPUs (Intel Xeon).", "PBEsol+U single point, 2 runs (20 atoms, 4 k-points, spin-polarised): 23 s to 5.6 min each on 4 vCPUs (Intel Xeon).", "PBEsol+U search for the lowest filling of the orbitals (20 atoms, 4 k-points, spin-polarised, light settings): 5.9 min on 4 vCPUs (Intel Xeon).", "r²SCAN+rVV10 single point with independent-particle optics, with its SCF unconverged, 3 runs (20 atoms, 54 k-points, spin-polarised): from 6.8 min to 18 min (both of those: 140 empty bands) on 16 vCPUs (Intel Xeon), summing to 33 min.", "r²SCAN+rVV10 single point with independent-particle optics (20 atoms, 54 k-points, 140 empty bands, k·p interpolation between the k-points, spin-polarised): 30 min on 32 vCPUs (Intel Xeon).", "r²SCAN+rVV10 single point with independent-particle optics (20 atoms, 54 k-points, 1 k-point for the optics, 57 empty bands, spin-polarised): 17 min on 16 vCPUs (Intel Xeon).", "Together these used 48 vCPU-hours."]}}